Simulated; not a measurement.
{"formula": "BaLa2FeS5", "space_group": "I4/mcm", "property": "magnetocrystalline anisotropy and orbital moments", "method": {"name": "r²SCAN with spin–orbit coupling, by second variation with a local stand-in for r²SCAN's exchange–correlation kernel in the spins' response", "program": "dft", "known_error": "On insulators with first-row d³ or high-spin d⁵ ions in our tests, it missed the measured anisotropy by up to 0.35 meV per magnetic atom."}, "notes": ["Orbital moments are means over a site's atoms, within atomic spheres, in second variation, and positive where parallel to the atom's spin.", "The finest k-mesh has 216 points, with 450 empty bands and a smearing of 0.05 eV.", "The anisotropy is for 0 K, and includes the dipolar energy. We haven't tested the orbital moments against measurements.", "An element's sites are numbered as they come in the structure.", "The remaining notes are on the crystal's structure and ground state.", "r²SCAN can choose the wrong magnetic order, or give one to a crystal that really has none."], "caution": "Some of these results are doubtful; see the notes after them.", "structure": {"cell": {"a": 8.011, "c": 13.514}, "sites": [["Ba", "4a", 0, 0, 0.25], ["La", "8h", 0.1625, 0.6625, 0], ["Fe", "4b", 0, 0.5, 0.25], ["S", "4c", 0, 0, 0], ["S", "16l", 0.1487, 0.6487, 0.3624]], "relaxed_in": "r²SCAN", "starting_structure": "a calculated one from the Materials Project"}, "values": {"anisotropy_constant_MJ_per_m3": 0.0067, "anisotropy_energy_meV_per_magnetic_atom": 0.009, "easy_axis": "c", "hard_axis": "[1 −1 0]", "direction_is_clear_of_the_known_error": false, "orbital_moments_μB": {"spins along c": {"Fe": 0.061}, "spins along [110]": {"Fe": 0.054}}}, "ground_state": {"method": "r²SCAN", "program": "dft", "energy_above_hull_meV_per_atom": 1, "magnetic_order": "antiferromagnetic"}, "notes_on_the_results": {"notes": ["In the calculated order, spins are opposed in half of the Fe–Fe pairs at 5.66 Å and in none at 6.76 Å. The real crystal's pattern can be another.", "Spin–orbit coupling is added to the collinear state by second variation. In r²SCAN the spin moments within atomic spheres are Fe ±3.24, S2 ±0.08 μB. Without spin–orbit coupling, and on a rough k-mesh, the gap is about 0.3 eV.", "The easiest direction comes out as c. Spins along [110] cost 0.0090 meV per magnetic atom more, and along [1 −1 0], the hardest, 0.0360. The barrier between the first two is K = 0.0067 MJ/m³, to within about 0.0043 from the k-points and their smearing. K is too near its error, so which direction is easier isn't settled. The order has less symmetry than the crystal, and this is for the domain whose spins are reversed by the shortest step along [1 −1 1] and kept by that along [111].", "In meV per magnetic atom, the energy along [110] less that along c is made of +0.0109 from spin–orbit coupling in second variation and −0.0019 from the dipolar fields of every atom's moment, an anion's too (without a sample's shape). Half the change in each element's spin–orbit energy is Ba −0.0014, La −0.1244, Fe +0.1394, S −0.0050. That splits what two elements cause together equally between them, and would add up to the first part if second order were exact.", "The elements' parts nearly cancel, so second variation may be far off a self-consistent result.", "The remaining notes are on the crystal's structure and ground state.", "Calculated moments can open a gap as narrow as this crystal's in one that is really a metal, as r²SCAN's do in TaSe₂, though a real gap may also be wider."]}, "run_times": {"this_property": ["r²SCAN single point with force-theorem magnetic anisotropy, 2 runs (36 atoms, 3×3×3 k-mesh, spin-polarised): 2.0 min and 14 min (6×6×6 k-mesh for the non-self-consistent bands) on 16 vCPUs (AMD EPYC).", "pymatgen, Ewald sums of magnetic dipoles: 1 s on 4 vCPUs (Intel Xeon).", "Together these used 4.4 vCPU-hours."]}}